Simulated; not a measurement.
{"step": "MoO(NH2)Cl3* + H* → MoO(NH2)Cl2* + HCl*", "face": "β-Mo₂N(001)", "about": "Part of a network of reactions for the thermal atomic layer deposition of Mo2N on itself. The slab was cut from the crystal at rev-vdW-DF2's lattice (a = 4.244, c = 7.987 Å), and is 10.3 Å thick, with its lowest 67% of atoms held and Mo and N outermost. In rev-vdW-DF2 it had the lowest surface energy of 12 endings with the film's own formula, of 8 low-index faces that aren't polar, each in its smallest cell. In rev-vdW-DF2's tests of this slab with Cl, CO and an adatom, a finer k-mesh than the energies' moved an energy of adsorption by up to 0.03 eV (1.3%), a wider cell (where the site was the same) by 0.01 eV (0.4%), and more held layers by 0.01 eV (0.6%), where the percentages are of those energies' mean size. In rev-vdW-DF2 3.5% of the bulk crystal's phonon modes are imaginary, down to 125i cm⁻¹, so it may distort, though this slab didn't. By that functional's static energies this ending would take up more N wherever the film is stable, so a lone fragment here binds to a face that would probably be partly covered. Vibrations are taken on a rigid slab, so by the reduced mass the stretch of a bond to one of its N, other than H's, can be a quarter or more too low. The film is taken to be this form of the crystal, though it may grow in another, or be amorphous.", "method": "Plane-wave PAW DFT in our DFT code. rev-vdW-DF2 made the structures and vibrations, from starts that learned potentials proposed, and r²SCAN+rVV10, optB88-vdW and RPBE are single points on those structures. optB88-vdW is close kin to rev-vdW-DF2, so their agreement shows little, and RPBE has no dispersion, so it binds large fragments too weakly. A star marks what is adsorbed. Each fragment is alone in its cell on a clean face, where a film that grows is crowded and rough. Energies are electronic, with no zero-point energy unless they say so. The slab is Mo108N54, with its lowest 108 atoms held, in a cell of 1.62 nm² by 25 Å, with a dipole correction. Its k-mesh is 2×2 shifted for structures and 2×2 shifted for energies, which are extrapolated from a Gaussian smearing of 0.2 eV. Each energy had a search for lower electronic states. rev-vdW-DF2's also tested for a magnet, and the other methods have spin only where it found one. Wavenumbers are with the slab held still, so by the reduced mass the stretch of a bond to one of its atoms is too low, by up to about half where that atom is much the lighter. Reactants and products are each at their lowest found, and apart, from runs that aren't among those timed here. Atoms count as bonded within 1.22 times the sum of their covalent radii plus 0.1 Å, and hollows of different stacking aren't told apart.", "search": "The learned potential PET-MAD began 36 scans and 80 guesses with the bonds half made, and refined the lowest. Another learned potential climbed from 32 copies of the lowest tops. DFT tried 1 of the lowest paths, and a lower one may exist. Moves between sites and conformers are taken to be faster than the step. One calculator jumped between all these structures, which is the likely cause of any warning on its trajectory's energy.", "known_errors": ["Against 15 barriers of small molecules on Ru, Rh, Ir and NiAl, derived from measurements (three are those of functionals that match molecular beams, one of them RPBE), the mean absolute error was 0.41 eV (46% of the mean size) in rev-vdW-DF2, 0.50 (55%) in r²SCAN+rVV10, 0.35 (39%) in optB88-vdW and 0.16 (18%) in RPBE. On average rev-vdW-DF2 put the 7 from the gas 0.56 eV (77%) too low, the 5 splittings on the surface 0.29 eV (31%) too low and the 3 recombinations 0.28 eV (22%) too high. In rev-vdW-DF2, 29 differences between them of over 0.2 eV (0.87 on average) were 58% off, and 86% had the right sign. So rev-vdW-DF2 missed our pass mark (0.2 eV and 25%, with differences under 50% off and 85% right in sign). RPBE met it. Trends between faces are barely tested. No measured case had a halogen, a precursor or a large ligand, or was on Mo or a silicide.", "In all 26 whole reactions that were checked against tabulated enthalpies (of metal halides, carbonyls and RuO₄), all four methods put the way from the gaseous precursor to the film too far uphill, by a mean 1.6 to 1.9 eV a molecule (47% to 57% of the mean size). Their spread doesn't show this error, and how it's shared among the steps is unknown.", "A random 162 steps were searched again on PET-MAD alone, about three times as hard and from another seed. In rev-vdW-DF2 its top was over 0.1 eV lower (about 14% of a typical barrier) in 24, and that much higher in 11. Only 10 of the lower ones were converged saddles that lead to the products, and those were at most 0.5 eV lower.", "As a test of the program alone, VASP made r²SCAN+rVV10 single points on the same structures for 1099 steps of smaller fragments without spin. Its barriers differed from our DFT code's by a mean 0.004 eV (0.6% of their mean size), and by at most 0.03."], "outcome": "On the lowest proposed path DFT couldn't converge this step's saddle, so the barrier is only an estimate, which may be too high or too low. The top is no stationary point: DFT relaxed it with its reacting coordinates held where PET-MAD's path was highest, and with springs on any other bond within the adsorbate that was about to part. ", "reaction_energy_eV": {"rev-vdW-DF2": 1.15, "r²SCAN+rVV10": 1.24, "optB88-vdW": 1.12, "RPBE": 1.17, "range": "0.12 eV, 10% of their mean size (0.12 eV without RPBE)", "signs": "agree"}, "in_rev-vdW-DF2": {"apart": {"MoO(NH2)Cl3*": "Mo to 4 Mo; Cl to 1 Mo (×2); N to 1 Mo; O to 1 Mo", "H*": "H to 4 Mo", "MoO(NH2)Cl2*": "Mo to 4 Mo; Cl to 1 Mo (×2); N to 1 Mo; O to 1 Mo", "HCl*": "Cl to 1 Mo"}, "at_the_top": {"bonds_to_the_slab_Å": {"Mo1–Mo(s)": [2.53, 2.71, 3.21, 3.4], "Cl2–Mo(s)": [2.8], "Cl3–Mo(s)": [2.55], "Cl4–Mo(s)": [2.57], "N5–Mo(s)": [2.17], "O8–Mo(s)": [2.03, 2.14, 2.2, 2.28]}, "own_bonds_Å": {"Mo1–Cl3": 2.43, "Mo1–Cl4": 2.5, "Mo1–N5": 2.06, "N5–H6": 1.02, "N5–H7": 1.03, "Mo1–O8": 1.99, "Cl2–H9": 1.32}, "bader_charge_e": -1.72, "bader_charges_e": {"Mo1": 1.1, "Cl2": -0.36, "Cl3": -0.58, "Cl4": -0.61, "N5": -1.14, "H6": 0.36, "H7": 0.34, "O8": -1.15, "H9": 0.34}, "work_function_eV": {"clean": 4.16, "with_it": 4.04}, "d_band_centre_of_the_bonded_atoms_when_clean_eV": -0.32, "largest_move_of_a_slab_atom_Å": 0.52, "wavenumbers_cm-1": "40i 70 81 85 109 127 133 165 178 188 194 249 281 304 312 355 442 544 565 620 669 707 767 1499 2435 3240 3381", "structure_Å": "Mo1 0.00 0.00 1.67; Cl2 2.16 3.97 2.42; Cl3 0.18 -2.33 2.31; Cl4 2.39 0.43 2.28; N5 -2.03 -0.10 1.98; H6 -2.52 0.64 2.49; H7 -2.44 -1.01 2.24; O8 0.36 0.85 -0.10; H9 2.33 2.67 2.22; Mo(s) -1.75 0.22 -0.14; Mo(s) 2.55 0.22 -0.28; Mo(s) 0.35 -1.94 -0.20; Mo(s) 0.31 2.87 -0.12; Mo(s) 2.51 4.50 -0.30; Mo(s) 0.48 0.17 -2.12"}}, "notes": ["Whatever has over nine atoms other than H, or touched its own image, is in a wider cell than the rest. Each energy is taken against its own cell's clean slab."], "run_times": ["a search for a fragment's poses with the learned potential PET-MAD (170 atoms): 3,237 s on 16 vCPUs (Intel Xeon).", "a search for a step's saddles with the learned potential PET-MAD (171 atoms): 6,338 s on 16 vCPUs (AMD EPYC).", "rev-vdW-DF2 search for a saddle and its ends in our DFT code, with the learned potential PET-MAD choosing the steps (171 atoms): 7,386 s on 16 vCPUs (AMD EPYC).", "rev-vdW-DF2 relaxation of a slab in our DFT code (162 atoms): 446 s on 16 vCPUs (Intel Xeon).", "rev-vdW-DF2 single point on a slab in our DFT code, with a search for lower electronic states, 3 runs (162 to 171 atoms): 109 to 1,081 s each on 16 vCPUs (AMD EPYC, Intel Xeon).", "r²SCAN+rVV10 single point on a slab in our DFT code, with a search for lower electronic states, 2 runs (162 to 171 atoms): 196 to 329 s each on 16 vCPUs (AMD EPYC).", "optB88-vdW single point on a slab in our DFT code, with a search for lower electronic states, 2 runs (162 to 171 atoms): 105 to 154 s each on 16 vCPUs (AMD EPYC, Intel Xeon).", "RPBE single point on a slab in our DFT code, with a search for lower electronic states, 2 runs (162 to 171 atoms): 65 to 279 s each on 16 vCPUs (AMD EPYC, Intel Xeon).", "searches for saddles and their ends with a learned potential, and not DFT (171 atoms): 56 s on one shared H100.", "rev-vdW-DF2 force constants of an adsorbate by finite differences in our DFT code, 2 runs (171 atoms): 1,467 to 4,394 s each on 16 vCPUs (Intel Xeon)."]}